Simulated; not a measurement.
{"formula": "HfTi2S6", "space_group": "P-31m", "property": "electronic permittivity and Born charges", "method": {"name": "HSE06 perturbation theory, with the ions held, on the structure from r²SCAN+rVV10", "program": "dft", "known_error": "In our tests of HSE06 on 19 crystals without moments, the electronic permittivity was typically 2% from the measured one, and at worst 35% too low."}, "notes": ["The indices and the reflectance, at normal incidence, hold well below the gap and above the vibrations, and the polarisability is by Clausius and Mossotti's relation. A single permittivity is a mean over directions, and the single index and the reflectance follow from the mean electronic permittivity. The principal indices are listed lowest first, and the birefringence is their spread.", "Tensors have x along a and y in the plane of a and b, and a Born tensor is that of the atom at its site's listed position, with a row for each direction of the field.", "The structure's stability wasn't tested in HSE06.", "The values leave out spin–orbit coupling."], "caution": "Some of these results are doubtful; see the notes after them.", "structure": {"cell": {"a": 6.043, "c": 5.788}, "sites": [["Hf", "1a", 0, 0, 0], ["Ti", "2c", "1/3", "2/3", 0], ["S", "6k", 0.3446, 0, 0.2445]], "relaxed_in": "r²SCAN+rVV10", "starting_structure": "a calculated one from the Alexandria database"}, "values": {"electronic_permittivity": 9.74, "refractive_index": 3.12, "principal_refractive_indices": [2.389, 3.43, 3.43], "birefringence": 1.041, "reflectance_below_the_gap": 0.265, "electronic_polarisability_Å3_per_formula_unit": 32.5, "electronic_permittivity_tensor": [[11.8, 0, 0], [0, 11.8, 0], [0, 0, 5.71]], "born_charges_e": [{"site": "Hf", "mean": 5.17, "tensor": [[6.98, 0, 0], [0, 6.98, 0], [0, 0, 1.56]]}, {"site": "Ti", "mean": 5.46, "tensor": [[7.2, 0, 0], [0, 7.2, 0], [0, 0, 1.99]]}, {"site": "S", "mean": -2.68, "tensor": [[-3.31, 0, 0.07], [0, -3.82, 0], [0.12, 0, -0.92]]}]}, "ground_state": {"method": "r²SCAN+rVV10", "program": "dft", "energy_above_hull_meV_per_atom": 14, "magnetic_order": "none"}, "notes_on_the_results": {"notes": ["Where the gap without exact exchange is narrow or closed, as it is here, HSE06's electronic permittivity can be far off.", "The remaining notes are on the crystal's structure and ground state.", "At its size, the gap in r²SCAN+rVV10 is typically 20 to 40% too narrow, by our tests, and can be under half the real one."]}, "run_times": {"this_property": ["HSE06 single point (9 atoms, 4×4×4 k-mesh): 15 s on 16 vCPUs (AMD EPYC).", "HSE06 DFPT permittivity and Born charges with their ground state (9 atoms, 4×4×4 k-mesh, further k-points of its own for the field's response): 97 s on 32 vCPUs (AMD EPYC).", "Together these used 56 vCPU-minutes."]}}